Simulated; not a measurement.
{"formula": "Cs2TcOBr5", "space_group": "I4mm", "property": "refractive index and optical absorption", "method": {"name": "r²SCAN+rVV10 by independent particles, moved to HSE06's gap, without excitons, local fields, phonons or spin–orbit coupling", "program": "dft", "known_error": "In our tests on 54 crystals with direct gaps over 1.2 eV, it missed the refractive index measured below the gap by 3% on average, while Abbe numbers were about a quarter too high, and absorption near the edge was often only half the measured."}, "notes": ["The onsets share the error of HSE06's gap. In our tests on 25 oxides of early transition metals to which it gave 2 to 4 eV, HSE06 missed the measured gap, mostly an edge of absorption, by 0.4 eV on average, and was usually too wide.", "Coordinates of k are in the reciprocal axes of the conventional cell."], "caution": "Some of these results are doubtful; see the notes after them.", "values": {"refractive_index_at_long_wavelengths": 1.94, "electronic_permittivity": 3.77, "refractive_index_at_589_nm": 2.07, "refractive_index_at_589_nm_by_polarisation": {"across c": 2.07, "along c": 2.06}, "birefringence_at_long_wavelengths": 0.009, "birefringence_at_589_nm": 0.007, "abbe_number": null, "onset_of_direct_absorption_at_1_per_μm_eV": 2.71, "onset_above_band_gap_eV": 0.58, "onset_of_direct_absorption_at_10_per_μm_eV": 2.91, "direct_absorption_at_589_nm_per_μm": 0, "efficiency_of_an_ideal_solar_cell_0.5_μm_thick_by_direct_absorption_percent": 11.1}, "structure": {"cell": {"a": 7.528, "c": 10.268}, "sites": [["Cs", "4b", 0, 0.5, 0], ["Tc", "2a", 0, 0, 0.2254], ["O", "2a", 0, 0, 0.0648], ["Br", "2a", 0, 0, 0.4887], ["Br", "8c", 0.2372, 0.2372, 0.2497]], "relaxed_in": "r²SCAN+rVV10", "starting_structure": "a calculated one from the Alexandria database"}, "ground_state": {"method": "r²SCAN+rVV10", "program": "dft", "energy_above_hull_meV_per_atom": 87, "magnetic_order": "none"}, "notes_on_the_results": {"notes": ["Every transition is moved up by 1.33 eV, which makes the least direct gap 2.12 eV, as in HSE06. That is also its band gap.", "The transition across r²SCAN+rVV10's least direct gap, at the zone-boundary point k = (0.5, 0.5, 0), is forbidden or nearly so: its Kane energy 2|p|²/m is under 0.01 eV. No transition at that point up to 3.0 eV higher has a mean Kane energy of 1 eV.", "Direct absorption that is under 1 per μm, but can still matter in a thick piece, begins at the least direct gap of 2.12 eV.", "Some polarisation reaches 1 per μm at 2.37 eV, and each has done so by 2.43 eV. But they don't all reach it at once until 2.77 eV. By axis, it is first reached at 2.43 eV across c and 2.37 eV along c.", "Up to 9 eV, the mean ε₂, smoothed by 0.1 eV, has 6 peaks, of which the lowest in energy and the most prominent are 2.2 at 3.0 eV, 2.1 at 4.4 eV, 4.2 at 6.5 eV and 5.1 at 8.0 eV.", "The mean index rises by 0.1305 from 656 to 486 nm, for an Abbe number of 8.2, which doesn't count, since the crystal absorbs at or near those wavelengths.", "Sunlight (AM1.5G) offers 12.0 mA/cm² above the band gap of 2.12 eV, of which a film 500 nm thick on a mirror, with no reflection at its front, absorbs 6.7. With only the radiative loss of a perfect absorber with that gap, a film's efficiency would be 11.1%. That is as uncertain as the absorption near the edge.", "The shift exceeds the gap that it corrects, so the strength of the absorption near the edge is uncertain.", "The remaining notes are on the crystal's structure and ground state.", "At its size, the gap in r²SCAN+rVV10 is typically 20 to 40% too narrow, by our tests, and can be under half the real one."]}, "run_times": {"this_property": ["HSE06 single point with band energies (9 atoms, 75 k-points, bands at 4 k-points): 28 s on 16 vCPUs (Intel Xeon).", "r²SCAN+rVV10 single point with independent-particle optics (9 atoms, 5×5×5 k-mesh, 93 bands, k·p interpolation between the k-points): 85 s on 4 vCPUs (Intel Xeon).", "r²SCAN+rVV10 single point with independent-particle optics (9 atoms, 5×5×5 k-mesh, 1 k-point for the optics, 21 empty bands): 76 s on 4 vCPUs (Intel Xeon).", "Together these used 18 vCPU-minutes."]}}